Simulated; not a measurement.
{"formula": "C8H9BCuF6N4", "space_group": "P4/nbm", "property": "band gap", "method": {"name": "HSE06, without phonons or spin–orbit coupling", "program": "dft", "known_error": "In our tests on 44 magnetic insulators of 3d metals, HSE06 missed the measured gap, mostly an edge of absorption, by 0.7 eV on average, and was usually too wide."}, "notes": ["Excitations within a partly filled d shell can absorb light far below this gap.", "The remaining notes are on the crystal's structure and ground state.", "r²SCAN+rVV10 can choose the wrong magnetic order, or give one to a crystal that really has none."], "structure": {"origin_choice": 2, "cell": {"a": 9.549, "c": 6.597}, "sites": [["Cu", "2a", 0.25, 0.25, 0], ["B", "2d", 0.75, 0.25, 0.5], ["C", "16n", 0.0087, 0.0938, 0.1512], ["N", "8i", 0.1013, 0.1013, 0], ["H", "2b", 0.25, 0.25, 0.5], ["H", "16n", 0.0167, 0.1698, 0.2723], ["F", "4g", 0.25, 0.25, 0.3298], ["F", "8m", 0.1646, 0.8354, 0.3781]], "relaxed_in": "r²SCAN+rVV10", "starting_structure": "a measured one from the Crystallography Open Database"}, "values": {"band_gap_eV": 3.86, "gap_type": "indirect", "valence_top_at": "A", "conduction_bottom_at": "Z", "least_direct_gap_eV": 3.97, "least_direct_gap_at": "A", "sizes_of_the_largest_moments_within_atomic_spheres_μB": {"Cu": 0.73}}, "ground_state": {"method": "r²SCAN+rVV10", "program": "dft", "energy_above_hull_meV_per_atom": 228, "band_gap_eV": 1.46, "magnetic_order": "antiferromagnetic"}, "run_times": {"this_property": ["HSE06 single point (58 atoms, 16 k-points, spin-polarised): 60 s on 32 vCPUs (AMD EPYC)."]}}